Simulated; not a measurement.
{"formula": "Sm2SiO4Se", "space_group": "Pbcm", "property": "core-level binding energy in X-ray photoemission", "of": {"line": "Si 2p3/2"}, "method": {"name": "HSE06 without the valence electrons' spin–orbit coupling, with a core electron taken out of one atom in a supercell of 64 atoms, and the valence electrons relaxed (ΔSCF)", "program": "our DFT code", "known_error": "In our tests without moments, this calculation in HSE06 missed 25 measured lines of B to Ti by 0.45 eV on average, mostly on the low side."}, "notes": ["The hole leaves the supercell charged. Our DFT code adds 0.43 eV for its periodic images, with the electrons' permittivity of 4.8 to 4.9 that it gives in r²SCAN.", "Counted from the valence band's top, an energy tells as much of that top as of the atom's charge, and a spectrum that is counted from the Fermi level would lie higher.", "The 4f electrons of Sm are held in the core, so the line is counted from a valence band's top that leaves out their levels, though those may be the real crystal's highest filled ones.", "The energies are the calculation's own, with no measured line to set their scale. In the supercell, our DFT code's search for a lower state of the electrons was off. Satellites, vibrations and surfaces are left out.", "The remaining notes are on the crystal's structure and ground state.", "Sm is calculated as trivalent, with its 4f electrons held in the core, so their moment and levels are left out. Its PAW file is pslibrary's, regenerated with an added f projector that was set by agreement with VASP.", "Sm's empty 4f level may really lie below the conduction band, and narrow the gap.", "The gap in r²SCAN is usually too narrow, unless a real 4f level lies inside it."], "structure": {"cell": {"a": 6.123, "b": 7.093, "c": 10.937}, "sites": [["Sm", "4c", 0.1079, 0.25, 0], ["Sm", "4d", 0.3705, 0.5332, 0.25], ["Si", "4c", 0.612, 0.25, 0], ["O", "8e", 0.2285, 0.573, 0.0323], ["O", "8e", 0.449, 0.2362, 0.6185], ["Se", "4d", 0.0773, 0.8842, 0.25]], "relaxed_in": "r²SCAN", "starting_structure": "a calculated one from the Materials Project"}, "values": {"binding_energy_from_the_valence_band_top_eV": 101.04, "counted_from": "the valence band's top"}, "ground_state": {"method": "r²SCAN", "program": "our DFT code", "energy_above_hull_meV_per_atom": 0, "magnetic_order_without_4f_moments": "none"}, "notes_on_the_results": {"notes": ["The same calculation in plain r²SCAN gives 103.06 eV. Part of that difference is the core's own, and alike in all of the element's crystals."]}, "run_times": {"this_property": ["Our DFT code, HSE06 single point (32 atoms, 8 k-points): 98 s on 16 vCPUs (AMD EPYC).", "Our DFT code, r²SCAN DFPT permittivity and Born charges with their ground state (32 atoms, 24 k-points, 192-point k-mesh for the field's response in a reduced basis): 4.7 min on 16 vCPUs (AMD EPYC).", "pydefect, image-charge correction: 1 s on 4 vCPUs (Intel Xeon).", "Our DFT code, HSE06 ΔSCF core-level binding energy from a ground state and a spin-polarised core-hole run (64 atoms, 4 k-points): 20 min on 16 vCPUs (AMD EPYC).", "Our DFT code, r²SCAN single point (32 atoms, 8 k-points): 15 s on 4 vCPUs (AMD EPYC).", "Our DFT code, r²SCAN ΔSCF core-level binding energy from a ground state and a spin-polarised core-hole run (64 atoms, 4 k-points): 47 s on 16 vCPUs (AMD EPYC).", "Together these used 7.3 vCPU-hours."]}}